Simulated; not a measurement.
{"formula": "KNa2CrO4", "space_group": "I222", "property": "effective masses", "method": {"name": "r²SCAN+U without spin–orbit coupling or phonons, as the bare bands' conductivity masses, averaged over each edge's carriers at 300 K", "program": "The DFT code and BoltzTraP2 26.3.1"}, "notes": ["A carrier's mass is the harmonic mean over directions.", "The distance to the next band is the least at one k-point, among the states within 0.1 eV of the edge.", "The moments are held in their order, which a real crystal may have lost at 300 K. Another order, even of nearly the same energy, can halve or double a heavy mass.", "Values are capped at 50 mₑ. A heavier mass is only rough, and the interpolation's noise can make it far too light.", "These masses can depend strongly on the U, and with the same U two codes differed by a quarter in one of our tests. Real carriers in such a crystal may hop as small polarons, which are left out.", "The remaining notes are on the crystal's structure and ground state.", "r²SCAN+U can choose the wrong magnetic order, or give one to a crystal that really has none.", "With a U, an order of the d orbitals can distort a crystal far more than it really does."], "caution": "Some of these results are doubtful; see the notes after them.", "structure": {"cell": {"a": 5.728, "b": 5.742, "c": 7.183}, "sites": [["K", "2a", 0, 0, 0], ["Na", "4j", 0, 0.5, 0.2462], ["Cr", "2c", 0, 0, 0.5], ["O", "8k", 0.1726, 0.1768, 0.368]], "relaxed_in": "r²SCAN+U (U = 1 eV on Cr)", "starting_structure": "a calculated one from the Alexandria database"}, "values": {"electron_mass_mₑ": 4.6, "electron_masses_by_direction_mₑ": {"along b": 2.7, "along a": 4.7, "along c": 14}, "electron_density_of_states_mass_mₑ": 4.1, "effective_density_of_conduction_states_at_300_K_per_cm3": 2.1e+20, "distance_to_the_next_conduction_band_of_its_spin_eV": 0.83, "hole_mass_mₑ": 14, "hole_masses_by_direction_mₑ": {"along a": 6.0, "along c": 30, "along b": "over 50"}, "hole_density_of_states_mass_mₑ": 13, "effective_density_of_valence_states_at_300_K_per_cm3": 1.1e+21, "distance_to_the_next_valence_band_of_its_spin_eV": 2.35}, "ground_state": {"method": "r²SCAN+U", "program": "dft", "energy_above_hull_meV_per_atom": 2, "magnetic_order": "antiferromagnetic"}, "notes_on_the_results": {"notes": ["Holes: 5.99 mₑ along a, 30.3 along c and 60 along b, with a harmonic mean of 13.9. Their density-of-states mass, with all bands and valleys, is 12.6 mₑ. At the edge's own wavevector, the next band of its spin lies 2.51 eV lower. Among the states within 0.1 eV of the edge, that vertical distance falls to about 2.35 eV.", "The gap of these bands, 0.55 eV, is well under HSE06's, 2.33, but HSE06 can overstate the gaps of such compounds, so either may be the nearer.", "The real crystal may be a metal, without these band edges.", "The magnetic cell is twice as large as the crystal's primitive cell. That folds the bands, so the next band can be the same one, brought from another wavevector.", "The remaining notes are on the crystal's structure and ground state.", "The crystal's structure is within 0.1 Å of space group I-42m.", "The crystal's relaxation began in space group I-42m with 8 atoms in the primitive cell, and didn't keep that symmetry.", "In our tests on oxides of tetravalent or pentavalent Cr, so narrow a gap in r²SCAN with a U was typically a quarter of HSE06's. So it may be several times too narrow, though the only one that we could set against measurement was too wide."], "on_the_method": {"known_error": "We have no test on magnets or on bands as narrow as its electrons' and holes', whose masses depend strongly on the functional and the U, and whose real carriers often hop as small polarons."}}, "run_times": {"this_property": ["r²SCAN+U single point with band energies, 4 runs (16 atoms, 192 k-points, spin-polarised): from 16 s (bands at 45 k-points) to 57 s (bands at 320 k-points) on 16 vCPUs (AMD EPYC), summing to 2.5 min.", "BoltzTraP2, band interpolation and Boltzmann transport (16 atoms, 4 bands, 204 irreducible k-points): 2 s on 4 vCPUs (AMD EPYC).", "Together these used 40 vCPU-minutes."]}}